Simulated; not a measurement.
{"formula": "NiPd3Sb2", "space_group": "Ibam", "property": "Bader charges", "method": {"name": "r²SCAN, with Bader's analysis of the density", "program": "our DFT code", "known_error": "In our tests on over 100 crystals, our DFT code's and VASP's mean charges of an element differed by 0.01 e in the median, and by about 0.3 e at most, in perchlorates, where our DFT code's match a calculation with all the electrons."}, "notes": ["A Bader charge is not an oxidation state: in a salt it's usually smaller, and in an alloy it also counts how the atoms share the space.", "Our own script averages the atoms' charges, and gives any maximum of the density on a bond between two like atoms of a non-metal or metalloid to those atoms.", "Electrons between the atoms, as in an electride, count as an atom's unless the density has a maximum there.", "The values leave out spin–orbit coupling."], "structure": {"cell": {"a": 5.771, "b": 12.677, "c": 5.652}, "sites": [["Ni", "4a", 0, 0, 0.25], ["Pd", "4b", 0.5, 0, 0.25], ["Pd", "8j", 0.2368, 0.1555, 0], ["Sb", "8j", 0.2338, 0.8648, 0]], "relaxed_in": "r²SCAN", "starting_structure": "a calculated one from the Alexandria database"}, "values": {"mean_charges_e": {"Ni": 0.01, "Pd": -0.28, "Sb": 0.41}, "mean_basin_volumes_Å3": {"Ni": 11.7, "Pd": 17.4, "Sb": 19.7}}, "ground_state": {"method": "r²SCAN", "program": "our DFT code", "energy_above_hull_meV_per_atom": 64, "magnetic_order": "none"}, "run_times": {"this_property": ["Our DFT code, r²SCAN single point with Bader charges (12 atoms, 432 k-points): 27 s on 16 vCPUs (Intel Xeon)."]}}